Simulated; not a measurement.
{"what": "the O 1s, In 3d, Hf 4f and Zn 2p XPS lines at a defect", "defect": "a vacancy of O", "passivant": "H", "place": "0.5 Å into the amorphous In₃GaZn₂O₈ from interface 2, amorphous In₃GaZn₂O₈ over amorphous HfO₂", "stack": "amorphous HfO₂ on amorphous In₃GaZn₂O₈", "series": ["XPS lines: H, at the vacancy that O238 leaves in a stack of amorphous HfO₂ on amorphous InGa₃Zn₂O₈, and in stacks made from the same glass, by the channel's share of In among In and Ga"], "model": "The clean cell has 260 atoms and is 11.0 × 11.0 Å in the plane. It repeats 14 Å of amorphous In₃GaZn₂O₈ and 12 Å of amorphous HfO₂, with no vacuum. The periodic stack has 14 Å of amorphous In₃GaZn₂O₈ and 12 Å of amorphous HfO₂, with two abrupt interfaces and no hydrogen. Both glasses were melted and quenched together, with walls to keep their cations from mixing, on the learned potential NEP89, and then annealed on the learned potential PET-MAD, while a restraint kept the layers from polarising along the normal. This one was chosen from 8 that r²SCAN relaxed, by their energies, gaps, built-in fields and odd coordinations. It was quenched as InGaZnO₄, and In then replaced half of the Ga, evenly in depth and on the sites with more neighbours. r²SCAN aged it by keeping whichever of 812 local disturbances lowered it, and relaxed its atoms and its period at a fixed area. The glass rearranged on that replacement, with atoms moving by up to 2.3 Å, so a site may have other neighbours than in the InGaZnO₄ stack. The disorder of so small a cell leaves a built-in field of about 0.4 V/nm in the amorphous In₃GaZn₂O₈, in r²SCAN. It is one model of many possible local structures.", "method": "XPS binding energies by ΔSCF in VASP 6.6.1, with plane waves to 420 eV and PAW potentials, in the screened hybrid HSE06, the meta-GGA r²SCAN and the GGA PBEsol, each self-consistent. A binding energy is the total energy with one core electron taken from one atom, less the ground state's, with the atoms held. The valence electrons relax about the hole. The hole is spherical and has no spin, and the other core electrons are frozen, so there are no multiplets, spin–orbit splittings, satellites or widths. The structures were relaxed beforehand in our DFT code's HSE06. The runs have the one k-point (¼, ¼, ¼). The electron leaves the cell, and the hole's periodic images are removed by this study's own solution of Komsa and Pasquarello's model, with the layers' calculated optical permittivities. That leaves a lone hole at its nearest interface, with the thick layer on each side going on for ever, and with any layer of under 8.5 Å between them as it is. No layer has free carriers. The defect has the lowest form that a search found near its site, from starts that were built by rule or proposed by learned potentials. It's named as it was built, and its bonds show what it became. Only a few of the added and near atoms have a hole. Most near ones were picked for a bond to an added atom or for the largest change of their potential in our DFT code, so they aren't typical. Each charge has the spin that a search for lower electronic states found in our DFT code, and keeps it with the hole. Of the charges that stayed at the defect, those given are up to three that HSE06 has lowest as the Fermi level crosses the upper half of the gap of amorphous In₃GaZn₂O₈, with the one at its top, and the neutral one of a bare O vacancy. None under −4 was tried, and those over +4 only for some impurities and added protons. The defect's own images are removed by that model too, with static permittivities, and its cell is lined up with the clean stack at the far atoms. The PAW files are Ga_d, H, Hf_sv_GW, In_d, O and Zn. VASP's warning from BRMIX comes once, as a charged cell's run starts from neutral atoms' densities, and is harmless there. Where mixing didn't settle, a run went on by direct minimisation, and any error from FEXCP is that first try's.", "known_errors": "Against measurements, this study's HSE06 values (r²SCAN's at metals) were off on average by 0.32 eV (28.4%) in 55 shifts of atoms at interfaces or defects (with the right sign in 50 of the 51 of 0.3 eV or more), 0.33 eV (12.1%) in 16 shifts between layers (with the right sign in 16 of the 16 of 0.3 eV or more) and 0.42 eV (42% of a typical shift of 1 eV) in 38 lines counted from another element's or from a metal's Fermi level. Our marks are 25% with nine right signs in ten for each of the first two groups, and 0.5 eV for the third. By those, the first misses. Without GeO₂'s values, whose miss led us to change Ge's PAW file, the first group was 0.29 eV (26.6%) off, and the first misses. 49 more measured values have no calculated one. A measured peak's assignment to a bonding is itself often inferred, and some were measured on another shell, as Ga's and Ge's 3d. Of the shifts in the first two groups, O's 12 were 0.50 eV (32.1%) off; In's 2 were 0.20 eV (41%) off, too small. As a test of the frozen core, HSE06's shifts between gas molecules were set against all-electron ΔSCF in PySCF: O 1s was, on average over 15 shifts, 0.02 eV (1%) off; In 3d was, in one shift, within 0.01 eV (1%); Hf 4f was, on average over 3 shifts, 0.29 eV (21%) too large; Zn 2p was, on average over 2 shifts, 0.07 eV (5%) too small. In r²SCAN, a cell of twice the area moved six shifts in three clean stacks by up to 0.04 eV (4% of a shift of 1 eV), and a 4 × 4 mesh of k-points by up to 0.01. A shift between two layers includes this model's interface dipole. Its error can only be judged from the band offsets, which have the functional's own error too. Over this study's defects the size checks average 0.02, 0.03 and 0.07 eV at charges 0, ±1 and ±2 (about 9, 3 and 6% of the initial-state changes), though far-reaching forms have none. At ±3 and ±4, where few have one, the correction for the defect's images averages 0.4 eV (25%). No higher charge has one, so those are the least sure. ", "notes": ["With the defect in charge +3, the passivant has left the vacancy's neighbours, and bonds only to O207; the vacancy has moved or spread from the site that is named; O207 lies 2.0 Å from its own site in the clean stack; H261 lies 1.8 Å from the site of O238, on which it was put; 25 bonds beyond the defect's own atoms have formed or broken, so the changes include a rearrangement of the stack."], "conventions": "A shift is positive where the binding energy is higher, and counts from a layer's mean line in the clean stack: O 1s, In 3d and Zn 2p from that of the amorphous In₃GaZn₂O₈ and O 1s and Hf 4f from that of the amorphous HfO₂. A mean line is that of the layer's regular inner atoms, with their mean initial state and the mean screening of up to three of them. A shift's initial-state part is that of the core's Kohn–Sham level in the ground state, and its final-state part is the rest, which comes from how the hole is screened. Where both layers have an element, each atom's shift counts from the layer in which it lies. No shift between the two layers is given, since this model's interface dipole is probably far from a real stack's. Each binding energy is calculated as a difference from the same line in a gas, and put on an absolute scale by the measured O 1s at 539.9 eV in H₂O (as given in Huang, J. Chem. Theory Comput., 20, 7990, 2024) and Zn 2p₃/₂ at 1029.1 eV in Zn (as given in J. Chem. Phys., 68, 696, 1978). A shift uses no measured value. The valence edge of amorphous In₃GaZn₂O₈ is its bulk's, at the layer's middle in the clean stack, in each functional's own bands, and a crystal's includes spin–orbit coupling. Its distance from this cell's last filled level is our DFT code's, with r²SCAN's for PBEsol. A measurement from the Fermi level is higher by that level's height over the edge. An IAO charge is an atom's charge in our DFT code's intrinsic atomic orbitals, in HSE06, without the hole. Atoms keep their numbers in the clean stack. A depth counts from the plane that divides two layers, which an interface's own atoms can lie on either side of. Interface 1 is amorphous In₃GaZn₂O₈ under amorphous HfO₂. Interface 2 is amorphous In₃GaZn₂O₈ over amorphous HfO₂. Added atoms follow the last. A change is an atom's binding energy with the defect, less its own in the clean stack. Places in Å count from the defect's centre, with z across the layers. In the model of the images the defect is three Gaussian charges of either sign, at that centre and 4 Å above and below it, which add up to its own and are fitted to the far atoms' levels.", "mean_lines_of_the_clean_stack": [{"line": "In 3d", "layer": "amorphous In₃GaZn₂O₈", "inner_atoms": 18, "of_which_a_hole_counts_in_the_mean": 3, "shift_eV": "the zero", "In 3d binding energy from the valence edge of amorphous In₃GaZn₂O₈, less that of gaseous InCl₃ from the vacuum, eV": {"HSE06": -11.03, "r²SCAN": -10.23, "PBEsol": -9.99}, "standard_deviation_of_their_initial_state_shifts_in_PBEsol_eV": 0.2, "slope_of_the_layer's_initial_state_shifts_along_z_in_PBEsol_eV_per_nm": -0.44, "part of the line that is screening by the other layers, in the continuum model, eV": 0.0}, {"line": "Zn 2p", "layer": "amorphous In₃GaZn₂O₈", "inner_atoms": 9, "of_which_a_hole_counts_in_the_mean": 3, "shift_eV": "the zero", "Zn 2p₃/₂ binding energy from the valence edge of amorphous In₃GaZn₂O₈, eV": {"HSE06": 1019.09, "r²SCAN": 1019.82, "PBEsol": 1019.96}, "standard_deviation_of_their_initial_state_shifts_in_PBEsol_eV": 0.28, "slope_of_the_layer's_initial_state_shifts_along_z_in_PBEsol_eV_per_nm": -0.44, "part of the line that is screening by the other layers, in the continuum model, eV": 0.0}, {"line": "O 1s", "layer": "amorphous In₃GaZn₂O₈", "inner_atoms": 45, "of_which_a_hole_counts_in_the_mean": 3, "shift_eV": "the zero", "O 1s binding energy from the valence edge of amorphous In₃GaZn₂O₈, eV": {"HSE06": 527.84, "r²SCAN": 528.68, "PBEsol": 529.04}, "standard_deviation_of_their_initial_state_shifts_in_PBEsol_eV": 0.3, "slope_of_the_layer's_initial_state_shifts_along_z_in_PBEsol_eV_per_nm": -0.44, "part of the line that is screening by the other layers, in the continuum model, eV": 0.0}, {"line": "Hf 4f", "layer": "amorphous HfO₂", "inner_atoms": 20, "of_which_a_hole_counts_in_the_mean": 3, "shift_eV": "the zero", "Hf 4f binding energy on a scale that puts the mean O 1s line of the amorphous HfO₂ at 531 eV, less that of gaseous HfF₄ from the vacuum, eV": {"HSE06": -8.03, "r²SCAN": -7.96, "PBEsol": -8.09}, "standard_deviation_of_their_initial_state_shifts_in_PBEsol_eV": 0.27, "slope_of_the_layer's_initial_state_shifts_along_z_in_PBEsol_eV_per_nm": 0.06, "part of the line that is screening by the other layers, in the continuum model, eV": 0.0}, {"line": "O 1s", "layer": "amorphous HfO₂", "inner_atoms": 43, "of_which_a_hole_counts_in_the_mean": 3, "shift_eV": "the zero", "standard_deviation_of_their_initial_state_shifts_in_PBEsol_eV": 0.28, "slope_of_the_layer's_initial_state_shifts_along_z_in_PBEsol_eV_per_nm": 0.06, "part of the line that is screening by the other layers, in the continuum model, eV": 0.0}], "the_same_atoms_in_the_clean_stack": [{"atom": "O207", "place": "0.2 Å into the amorphous HfO₂ from interface 2", "bonds_angstrom": {"Hf149": 2.152, "In31": 2.204, "In27": 2.252, "Hf150": 2.37}, "iao_charge": -0.83, "O 1s shift, eV": {"HSE06": 0.31, "r²SCAN": 0.27, "PBEsol": 0.22}, "parts_of_PBEsol's_shift_eV": {"initial_state": 0.59, "final_state": -0.37}}, {"atom": "In35", "place": "2.0 Å into the amorphous In₃GaZn₂O₈ from interface 2", "bonds_angstrom": {"O238": 2.086, "O134": 2.12, "O234": 2.18, "O103": 2.184, "O62": 2.224}, "iao_charge": 1.12, "In 3d shift, eV": {"HSE06": 0.11, "r²SCAN": 0.13, "PBEsol": 0.1}, "parts_of_PBEsol's_shift_eV": {"initial_state": 0.12, "final_state": -0.02}}, {"atom": "Hf155", "place": "0.6 Å into the amorphous HfO₂ from interface 2", "bonds_angstrom": {"O256": 2.078, "O186": 2.08, "O230": 2.09, "O192": 2.139, "O189": 2.199, "O125": 2.239, "O106": 2.471, "O238": 2.774}, "iao_charge": 1.55, "Hf 4f shift, eV": {"HSE06": 0.17, "r²SCAN": 0.15, "PBEsol": 0.12}, "parts_of_PBEsol's_shift_eV": {"initial_state": 0.17, "final_state": -0.05}}, {"atom": "Zn46", "place": "1.1 Å into the amorphous In₃GaZn₂O₈ from interface 2", "bonds_angstrom": {"O99": 1.913, "O238": 1.945, "O96": 2.01, "O81": 2.025}, "iao_charge": 1.48, "Zn 2p shift, eV": {"HSE06": 0.16, "r²SCAN": 0.17, "PBEsol": 0.18}, "parts_of_PBEsol's_shift_eV": {"initial_state": 0.36, "final_state": -0.18}}], "with_the_defect": [{"charge": "+3", "net_spin_moment_mu_B": 0, "Fermi levels at which our DFT code's HSE06 has it lowest of the charges that stayed at the defect, in eV over the valence edge of amorphous In₃GaZn₂O₈ where that layer comes nearest, in a gap of 2.26 eV": [0.0, 2.26], "place": "1.1 Å into the amorphous In₃GaZn₂O₈ from interface 2", "new_bonds_angstrom": {"In5–O260": 2.4, "In27–O240": 2.11, "In31–O61": 2.16, "In31–O234": 2.38, "In35–O207": 2.37, "In35–O230": 2.15, "In39–O75": 2.48, "Zn46–O125": 2.08, "Zn46–O207": 2.13, "Zn46–O256": 2.29, "Zn49–O99": 2.07, "Zn50–O124": 2.26, "Zn54–O96": 2.16, "O61–Hf149": 2.24, "Hf144–O195": 2.56, "O207–H261": 0.99}, "broken_bonds_angstrom": {"In5–O195": 3.2, "In6–O75": 3.74, "In9–O218": 2.8, "In27–O207": 3.37, "In31–O207": 3.21, "In32–O230": 3.35, "In39–O61": 4.3, "Zn46–O81": 3.47, "Zn54–O234": 3.13, "Hf150–O207": 3.99}, "atoms_with_a_hole": [{"atom": "O207", "which": "bonded to the added H", "place": "0.6 Å into the amorphous In₃GaZn₂O₈ from interface 2", "bonds_angstrom": {"H261": 0.992, "Zn46": 2.13, "Hf149": 2.204, "In35": 2.368}, "iao_charge": -0.87, "O 1s shift, eV": {"HSE06": 1.83, "r²SCAN": 1.82, "PBEsol": 1.6}, "parts_of_PBEsol's_shift_eV": {"initial_state": 1.13, "final_state": 0.47}, "change_eV": {"HSE06": 1.68, "r²SCAN": 1.68, "PBEsol": 1.5}, "parts_of_PBEsol's_change_eV": {"initial_state": 0.87, "final_state": 0.63}}, {"atom": "In35", "which": "2.9 Å from the defect's centre", "place": "2.0 Å into the amorphous In₃GaZn₂O₈ from interface 2", "bonds_angstrom": {"O103": 2.141, "O230": 2.146, "O62": 2.171, "O134": 2.176, "O234": 2.314, "O207": 2.368}, "iao_charge": 1.14, "In 3d shift, eV": {"HSE06": 0.73, "r²SCAN": 0.7, "PBEsol": 0.63}, "parts_of_PBEsol's_shift_eV": {"initial_state": 0.67, "final_state": -0.04}, "change_eV": {"HSE06": 0.62, "r²SCAN": 0.58, "PBEsol": 0.52}, "parts_of_PBEsol's_change_eV": {"initial_state": 0.55, "final_state": -0.03}}, {"atom": "Hf155", "which": "4.7 Å from the defect's centre", "place": "0.7 Å into the amorphous HfO₂ from interface 2", "bonds_angstrom": {"O186": 2.051, "O256": 2.088, "O230": 2.096, "O192": 2.108, "O189": 2.112, "O106": 2.37, "O125": 2.521}, "iao_charge": 1.55, "Hf 4f shift, eV": {"HSE06": 0.66, "r²SCAN": 0.61, "PBEsol": 0.54}, "parts_of_PBEsol's_shift_eV": {"initial_state": 0.61, "final_state": -0.07}, "change_eV": {"HSE06": 0.48, "r²SCAN": 0.45, "PBEsol": 0.43}, "parts_of_PBEsol's_change_eV": {"initial_state": 0.43, "final_state": 0.0}}, {"atom": "Zn46", "which": "2.4 Å from the defect's centre", "place": "0.6 Å into the amorphous In₃GaZn₂O₈ from interface 2", "bonds_angstrom": {"O99": 2.025, "O125": 2.076, "O207": 2.13, "O96": 2.138, "O256": 2.29}, "iao_charge": 1.49, "Zn 2p shift, eV": {"HSE06": 0.81, "r²SCAN": 0.79, "PBEsol": 0.68}, "parts_of_PBEsol's_shift_eV": {"initial_state": 0.62, "final_state": 0.06}, "change_eV": {"HSE06": 0.65, "r²SCAN": 0.63, "PBEsol": 0.5}, "parts_of_PBEsol's_change_eV": {"initial_state": 0.26, "final_state": 0.24}}], "near_atoms_angstrom": {"H261": [0.0, 0.0, 0.0], "O207": [0.45, -0.7, -0.54], "O81": [-0.51, 0.96, 1.32], "Zn46": [2.33, 0.31, -0.55], "In27": [-2.24, -0.14, 1.4], "Zn54": [0.71, 0.14, 2.59], "O234": [-1.23, -2.03, 1.44], "In35": [0.94, -2.56, 0.84], "O99": [1.63, 2.11, -1.16], "Hf149": [0.23, -1.06, -2.7], "O96": [2.38, 0.94, 1.49], "O61": [-1.95, -1.18, -2.2], "O74": [-1.56, 2.45, -1.59], "O108": [-0.44, 0.79, -3.24], "O230": [2.84, -1.94, 0.05], "Zn49": [1.85, 2.8, 0.78], "O103": [1.68, -1.58, 2.59], "Hf155": [3.57, -2.33, -1.87]}, "PBEsol's initial-state changes of the near atoms' lines, with no hole, eV": {"O207 1s": 0.87, "O81 1s": -0.02, "Zn46 2p": 0.26, "In27 3d": 0.31, "Zn54 2p": 0.56, "O234 1s": 0.98, "In35 3d": 0.55, "O99 1s": 0.54, "Hf149 4f": 0.65, "O96 1s": 0.55, "O61 1s": 1.04, "O74 1s": 0.35, "O108 1s": 0.82, "O230 1s": 0.61, "Zn49 2p": -0.34, "O103 1s": 0.43}}], "agreement_of_the_functionals_on_the_changes": {"margin": 0.1, "all methods": {"on_each_atom's_sign": {"agree": 4, "disagree": 0}, "on_each_pair's_order": {"agree": 3, "disagree": 0, "too_close_to_tell": 3}}, "r²SCAN against HSE06": {"on_each_atom's_sign": {"agree": 4, "disagree": 0}, "on_each_pair's_order": {"agree": 5, "disagree": 0, "too_close_to_tell": 1}, "mean_difference": -0.0225, "mean_absolute_difference_as_percent_of_the_mean_size": 2.6, "mean_absolute_difference_in_changes_between_atoms_as_percent_of_their_mean_size": 3.6}, "PBEsol against HSE06": {"on_each_atom's_sign": {"agree": 4, "disagree": 0}, "on_each_pair's_order": {"agree": 3, "disagree": 0, "too_close_to_tell": 3}, "mean_difference": -0.12, "mean_absolute_difference_as_percent_of_the_mean_size": 14.0, "mean_absolute_difference_in_changes_between_atoms_as_percent_of_their_mean_size": 12.1}}, "median minutes for one hole on 32 CPUs, with each functional starting from the last one's orbitals": {"PBEsol": 8.8, "r²SCAN": 8.6, "HSE06": 96.7}, "run_times": ["single points of the ground state in VASP, in PBEsol, then r²SCAN, then HSE06, 2 runs (260 atoms): 8,011 to 9,295 s each on 32 vCPUs (AMD EPYC).", "single points with a core hole in VASP, in PBEsol, then r²SCAN, then HSE06, 23 runs (260 atoms): 4,225 to 14,204 s each on 32 vCPUs (AMD EPYC, Intel Xeon)."]}